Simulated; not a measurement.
{"formula": "Bi4SeS2", "space_group": "R-3m", "property": "Bader charges", "method": {"name": "r²SCAN+rVV10, with Bader's analysis of the density", "program": "our DFT code", "known_error": "In our tests on over 100 crystals, our DFT code's and VASP's mean charges of an element differed by 0.01 e in the median, and by about 0.3 e at most, in perchlorates, where our DFT code's match a calculation with all the electrons."}, "notes": ["Sites are numbered by element in the order of the structure's list, and are given only where an element's atoms differ by 0.05 e or more.", "A Bader charge is not an oxidation state: in a salt it's usually smaller, and in an alloy it also counts how the atoms share the space.", "Our own script averages the atoms' charges, and gives any maximum of the density on a bond between two like atoms of a non-metal or metalloid to those atoms.", "Electrons between the atoms, as in an electride, count as an atom's unless the density has a maximum there.", "The values leave out spin–orbit coupling."], "structure": {"cell": {"a": 4.207, "c": 39.907}, "sites": [["Bi", "6c", 0, 0, 0.1447], ["Bi", "6c", 0, 0, 0.2862], ["Se", "3a", 0, 0, 0], ["S", "6c", 0, 0, 0.4143]], "relaxed_in": "r²SCAN+rVV10", "starting_structure": "a calculated one, made by putting other elements into a structure from the Materials Project or the Crystallography Open Database and relaxing it with the learned potential PET-OMat"}, "values": {"mean_charges_e": {"Bi": 0.66, "Se": -0.89, "S": -0.87}, "charges_of_unlike_sites_e": {"Bi1": 0.12, "Bi2": 1.2}, "mean_basin_volumes_Å3": {"Bi": 29.2, "Se": 29.9, "S": 28.6}}, "ground_state": {"method": "r²SCAN+rVV10", "program": "our DFT code", "energy_above_hull_meV_per_atom": 42, "magnetic_order": "none"}, "run_times": {"this_property": ["Our DFT code, r²SCAN+rVV10 single point with Bader charges (7 atoms, 432 k-points): 19 s on 4 vCPUs (AMD EPYC)."]}}